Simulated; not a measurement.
{"formula": "In4P6N12S", "space_group": "Cm", "property": "vacancy", "of": {"defect": "S vacancy", "charge": 0}, "method": {"name": "r²SCAN supercell, relaxed in a fixed cell", "program": "dft", "known_error": "In 25 pure metals the vacancy's energy was 0.3 eV from the measured one on average and up to 1.1 eV off, and five vacancies other than O's in compounds with a gap were 0.2 to 1.1 eV too low; no alloy or metallic compound was checked, and of magnetic compounds only two oxides, whose O vacancies were 0.3 and 0.9 eV too high."}, "notes": ["Only the neutral defect was calculated, though in a crystal with a gap a charged one may cost less."], "values": {"formation_energy_with_its_atom_put_in_its_element_eV": null, "element_as": null, "change_of_net_moment_muB": null}, "structure": {"cell": {"a": 8.761, "b": 11.807, "c": 7.432, "beta": 126.12}, "sites": [["In", "2a", 0, 0, 0], ["In", "2a", 0.2302, 0, 0.534], ["In", "4b", 0.2799, 0.3238, 0.2581], ["P", "4b", 0.0848, 0.3749, 0.4992], ["P", "4b", 0.3357, 0.1283, -0.0034], ["P", "4b", 0.4539, 0.2558, 0.7496], ["N", "2a", 0.2679, 0, 0.9666], ["N", "2a", 0.5191, 0, 0.5138], ["N", "4b", 0.0229, 0.337, 0.249], ["N", "4b", 0.1683, 0.211, 0.9675], ["N", "4b", 0.3134, 0.3643, 0.6621], ["N", "4b", 0.379, 0.1533, 0.8181], ["N", "4b", 0.4609, 0.2173, 0.5388], ["S", "2a", 0.7154, 0, 0.0677]], "relaxed_in": "r²SCAN", "starting_structure": "a guess, made by putting other elements into another crystal's structure, and relaxing or resizing it with learned potentials"}, "ground_state": {"method": "r²SCAN", "program": "dft", "energy_above_hull_meV_per_atom": 80, "magnetic_order": "none"}, "notes_on_the_results": {"notes": ["Its energy isn't settled. Of the 55 atoms over 5.0 Å away, it moves 2 by more than the 0.5 Å that is allowed. The largest such move is S's 0.57 Å, so the supercell may be too small for it, or the crystal unstable. In a supercell of 92 atoms that repeats every 11.8 Å, the calculation gave −1.21 eV for the vacancy, against orthorhombic S₈ (space group Fddd). A lone vacancy's energy in this crystal may be very different, so nothing here counts as a value. A learned potential (PET-OMat) gave DFT its first guess.", "The remaining notes are on the crystal's structure and ground state.", "At its size, the gap in r²SCAN is typically 20 to 40% too narrow, by our tests, and can be under half the real one."]}, "run_times": {"this_property": ["The learned potential PET-OMat, relaxations of a supercell with a vacancy (91 atoms, 1 defect position): 77 s on 16 vCPUs (AMD EPYC).", "r²SCAN relaxation in a fixed cell, 3 runs (6 k-points): from 46 s (92 atoms, 10 steps) to 71 s (91 atoms, 14 steps) on 16 vCPUs (AMD EPYC), summing to 3.0 min.", "r²SCAN single point, 6 runs (91 atoms): from 14 s (6 k-points) to 32 s (6 k-points, spin-polarised) on 16 vCPUs (AMD EPYC), summing to 2.5 min.", "r²SCAN single point, 2 runs (23 atoms): 15 s (24 k-points) and 26 s (4×4×4 k-mesh) on 4 vCPUs (AMD EPYC).", "Together these used 1.8 vCPU-hours.", "Its runs, timed or not, include those on the perfect crystal, but not any shared ones behind its element's energy."]}}